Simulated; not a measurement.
{"formula": "ZrCoB4", "space_group": "Pbam", "property": "magnetic ground state among collinear orders", "method": {"name": "r²SCAN", "program": "dft", "known_error": "On metals of V to Ni other than oxides and halides in our tests, it told rightly whether a magnet has a net moment or is an antiferromagnet in 82 of 96, made strong magnets' net moments 14% too large on average, and gave moments to 13 of 22 that have no magnetic order. Its competing phases and elements may have used any of our builds. Put on one zero, their energies agreed within 0.13 meV per atom in nine of ten, but about one magnetic run in fifty ended in another state."}, "values": {"magnetic_order": "none", "kind_of_order_is_decided_in_this_method": true, "net_moment_μB_per_formula_unit": 0.0}, "structure": {"cell": {"a": 5.774, "b": 11.209, "c": 3.229}, "sites": [["Zr", "4g", 0.1284, 0.1512, 0], ["Co", "4g", 0.137, 0.411, 0], ["B", "4h", 0.0233, 0.6929, 0.5], ["B", "4h", 0.1137, 0.5471, 0.5], ["B", "4h", 0.1335, 0.9669, 0.5], ["B", "4h", 0.2118, 0.8131, 0.5]], "relaxed_in": "r²SCAN", "starting_structure": "a calculated one from the Open Quantum Materials Database"}, "ground_state": {"method": "r²SCAN", "program": "dft", "energy_above_hull_meV_per_atom": 0}, "notes_on_the_results": {"notes": ["No lower state came from starting with parallel or opposed spins."]}}